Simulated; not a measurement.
{"formula": "Ru2FeSi", "space_group": "P4/mmm", "property": "relaxed structure and formation energy", "method": {"name": "r²SCAN", "program": "dft", "known_error": "On magnetic metals in our tests, it missed measured formation enthalpies by 0.08 eV per atom and volumes by 2% on average. Its competing phases and elements may have used any of our builds. Put on one zero, their energies agreed within 0.13 meV per atom in nine of ten, but about one magnetic run in fifty ended in another state."}, "notes": ["A learned potential took the relaxation's first steps, and DFT finished it. No distortion of lower symmetry was looked for, except any that an order of spins or orbitals brings, so the crystal may be unstable against one.", "The hull is built from a list of measured and predicted phases of these elements, in the same method. Most of those were relaxed by a learned potential and then loosely by DFT, which in a few left the potential's cell as it was.", "In our tests the cohesive energies of 22 transition metals missed by 0.4 eV per atom on average, and a compound carries its elements' errors in proportion.", "The states at the Fermi level are averaged over about 0.1 eV.", "The formation energy is relative to hcp Ru, ferromagnetic bcc Fe and diamond Si.", "r²SCAN puts the magnetic metals Cr, Fe and Co too low in energy beside many of their compounds, so one that has been made can seem unstable, most of all where that element is among its competing phases. In our tests, the formation energies of CoSb, Co₂P, Zr₂Co, HfCo₂, FeGe, FeSi and Cr₃Si lay about 0.1 to 0.2 eV per atom above measured ones, but those of Pt's alloys with Cr or Fe (CrPt₃, FePt, FePt₃ and Fe₃Pt) lay about as far below.", "r²SCAN can give a metal moments that are too large, or that the real one lacks, and can choose the wrong order."], "structure": {"cell": {"a": 2.947, "c": 5.865}, "sites": [["Ru", "2g", 0, 0, 0.2628], ["Fe", "1c", 0.5, 0.5, 0], ["Si", "1d", 0.5, 0.5, 0.5]], "relaxed_in": "r²SCAN", "before_relaxation": {"source": "a calculated one from the Open Quantum Materials Database", "space_group": "P4/mmm", "cell": {"a": 2.947, "c": 5.945}, "sites": [["Ru", "2g", 0, 0, 0.2627], ["Fe", "1c", 0.5, 0.5, 0], ["Si", "1d", 0.5, 0.5, 0.5]]}}, "values": {"formation_energy_eV_per_atom": -0.385, "energy_above_hull_meV_per_atom": 71, "cohesive_energy_eV_per_atom": 5.87, "band_gap_eV": 0.0, "states_at_fermi_level_per_eV_per_atom": 0.35, "unenhanced_sommerfeld_coefficient_mJ_per_K2_per_mol_of_atoms": 0.83, "density_g_per_cm3": 9.33, "volume_Å3_per_atom": 12.73, "magnetic_order": "antiferromagnetic", "kind_of_order_is_decided_in_this_method": true, "net_moment_μB_per_formula_unit": 0.0, "dimensions_of_bonding": 3, "is_polar": false, "nearest_neighbours_Å": {"Ru–Si": 2.51, "Ru–Fe": 2.59}, "neighbours": {"Ru": "4 Si at 2.51 Å, 4 Fe at 2.59 Å and 6 Ru (1 at 2.78, 4 at 2.95 and 1 at 3.08 Å)", "Fe": "8 Ru at 2.59 Å, 2 Si at 2.93 Å and 4 Fe at 2.95 Å", "Si": "8 Ru at 2.51 Å, 2 Fe at 2.93 Å and 4 Si at 2.95 Å"}, "lowest_mixture_of_other_formulas": [{"formula": "FeRu4Si3", "space_group": "Im-3m", "share_of_atoms": 0.667, "formation_energy_eV_per_atom": -0.571, "structure_is_from": "our own calculations"}, {"formula": "Fe", "share_of_atoms": 0.167}, {"formula": "Ru", "share_of_atoms": 0.167}], "energy_above_that_mixture_meV_per_atom": -4}, "notes_on_the_results": {"notes": ["The crystal lies 71 meV per atom above another structure of this formula, one from the Materials Project in space group Fm-3m. That structure has a formation energy of −0.456 eV per atom and 12.7 Å³ per atom, and is listed with 4 atoms in its primitive cell. On its own mesh of k-points, that structure's gap is zero in r²SCAN. The Materials Project or the COD lists a sample in that space group."]}, "run_times": {"relaxation_and_ground_state": ["The learned potential PET-OMat, first guess at the structure, which DFT may not use (4 atoms): 10 s on 4 vCPUs (AMD EPYC).", "r²SCAN single point, 11 runs: from 7 s (4 atoms, 576 k-points, light settings) to 25 s (16 atoms, 144 k-points, spin-polarised, light settings) on 4 vCPUs (Intel Xeon), summing to 2.6 min.", "r²SCAN relaxation (4 atoms, 810 k-points, spin-polarised, 4 steps): 19 s on 4 vCPUs (Intel Xeon).", "r²SCAN relaxation, 6 runs (spin-polarised): from 7 s (8 atoms, 392 k-points, 4 steps) to 21 s (8 atoms, 400 k-points, 6 steps) on 16 vCPUs, summing to 65 s.", "r²SCAN single point with band energies (8 atoms, 864 k-points, bands at 207 k-points, spin-polarised): 30 s on 16 vCPUs (Intel Xeon).", "Together these used 38 vCPU-minutes."]}}